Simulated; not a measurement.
{"material": "amorphous Ge₁O₁.₄₅N₀.₃₆ on GaN", "family": "amorphous insulators on GaN and silicon carbide", "design": {"channel": "GaN", "host": "Ge", "guest": null, "share": 0.5, "nitrogen": 0.2}, "what": "one periodic stack of amorphous Ge₁O₁.₄₅N₀.₃₆ and GaN(0001), with two interfaces", "formula": "Ga120Ge44H18N138O70", "method": "Quenched from the melt with the learned potential PET-MAD, and partly relaxed in r²SCAN with the channel's inner planes held. The barriers use this stack's line-up, HSE06 edges for the channel, and dielectric-dependent PBE0 edges for the vibrating glass. The channel is two mirrored halves, whose backs are capped with hydrogen and face each other across a gap.", "check_against_measurements": {"summary": "Barriers for holes were compared with 18 photoemission values from three groups, mostly of simple oxides on GaN. A change of insulator within one group's values was 0.63 eV off, against 1.03 eV for predicting no change, but among the metal oxides alone it was hardly better than predicting no change. Barriers for electrons failed the same check (1.6 eV off, no better than no change), and oxynitrides, the interface's own dipole and the other properties are unchecked.", "properties": {"barrier for holes": {"bar": "missed, with an error in a change of 0.63 eV, where 0.5 was allowed and predicting no change gives 1.03", "least_change_taken_as_resolved": "0.65 eV"}}, "failed": {"barrier for electrons": "an error in a change of 1.63 eV, against a bar of 0.50 and 1.60 for predicting no change"}}, "known_limit": "Against 12 measured cases on GaN and SiC, ten of this method's conduction edges were within about 0.8 eV, as often high as low. MgO's was about 3 eV too low, and that of an oxide of Al and Ti 1.5 eV too high. So a change in the barrier for electrons between insulators was no better than predicting none.", "caveats": ["By our own rule, a cell is partly crystallised if its cations' strongest Bragg peak is over half a perfect crystal's. Glassy ones have 0.15 to 0.4 of it, and some lie between.", "The hybrid's gaps of these glasses can miss those of real films by about 2 eV either way. Silica's is 9.9 eV against a measured 8.9 (Afanas'ev and Stesmans, 2000), and MgO's barriers on GaN are 2.3 eV for holes and 0.1 for electrons, against a measured 1.2 and 2.8 (Supardan and colleagues, 2019)."], "quench_ps": 13.8, "partly_crystallised": false, "strongest_bragg_peak_of_the_cations": 0.205, "barriers_ev": {"electrons": 0.358, "holes": 1.413}, "r2scan_gap_at_one_k_point_ev": 1.928, "largest_force_left_ev_angstrom": 0.044, "structure_from_learned_potential": {"lattice_angstrom": [[9.567, 5.524, 0.0], [-9.567, 5.524, 0.0], [0.0, 0.0, 48.824]], "sites_fractional": [["Ga", 0.0097, 0.5061, 0.575], ["Ga", 0.1762, 0.8358, 0.5747], ["Ga", 0.0003, 0.0017, 0.5759], ["Ga", 0.172, 0.3348, 0.575], ["Ga", 0.3394, 0.6681, 0.574], ["Ga", 0.345, 0.1691, 0.5742], ["Ga", 0.5044, 0.5002, 0.5752], ["Ga", 0.6718, 0.8321, 0.5715], ["Ga", 0.5058, 0.0039, 0.5762], ["Ga", 0.6658, 0.3329, 0.5745], ["Ga", 0.8349, 0.6641, 0.5745], ["Ga", 0.838, 0.1733, 0.574], ["N", 0.1747, 0.6688, 0.5609], ["N", 0.3401, 0.0009, 0.561], ["N", 0.1724, 0.1658, 0.5629], ["N", 0.3393, 0.502, 0.5617], ["N", 0.5038, 0.8352, 0.5614], ["N", 0.5051, 0.3389, 0.5602], ["N", 0.6709, 0.6646, 0.5606], ["N", 0.8361, 0.0032, 0.5611], ["N", 0.6693, 0.1695, 0.5616], ["N", 0.8378, 0.4996, 0.5616], ["N", 0.0038, 0.8342, 0.5635], ["N", 0.0083, 0.3391, 0.5613], ["Ga", 0.1675, 0.6665, 0.5214], ["Ga", 0.3346, 0.0001, 0.5215], ["Ga", 0.1677, 0.1666, 0.5222], ["Ga", 0.3343, 0.5003, 0.5217], ["Ga", 0.4997, 0.8339, 0.5215], ["Ga", 0.501, 0.3345, 0.5211], ["Ga", 0.6668, 0.6652, 0.521], ["Ga", 0.8341, 0.001, 0.5213], ["Ga", 0.6665, 0.1669, 0.5218], ["Ga", 0.8338, 0.4996, 0.5218], ["Ga", 0.0005, 0.8334, 0.5223], ["Ga", 0.0015, 0.3348, 0.5216], ["N", 0.0, 0.5, 0.5084], ["N", 0.1667, 0.8333, 0.5084], ["N", 0.0, 0.0, 0.5084], ["N", 0.1667, 0.3333, 0.5084], ["N", 0.3333, 0.6667, 0.5084], ["N", 0.3333, 0.1667, 0.5084], ["N", 0.5, 0.5, 0.5084], ["N", 0.6667, 0.8333, 0.5084], ["N", 0.5, 0.0, 0.5084], ["N", 0.6667, 0.3333, 0.5084], ["N", 0.8333, 0.6667, 0.5084], ["N", 0.8333, 0.1667, 0.5084], ["Ga", 0.0, 0.5, 0.4683], ["Ga", 0.1667, 0.8333, 0.4683], ["Ga", 0.0, 0.0, 0.4683], ["Ga", 0.1667, 0.3333, 0.4683], ["Ga", 0.3333, 0.6667, 0.4683], ["Ga", 0.3333, 0.1667, 0.4683], ["Ga", 0.5, 0.5, 0.4683], ["Ga", 0.6667, 0.8333, 0.4683], ["Ga", 0.5, 0.0, 0.4683], ["Ga", 0.6667, 0.3333, 0.4683], ["Ga", 0.8333, 0.6667, 0.4683], ["Ga", 0.8333, 0.1667, 0.4683], ["N", 0.1667, 0.6667, 0.4552], ["N", 0.3333, 1.0, 0.4552], ["N", 0.1667, 0.1667, 0.4552], ["N", 0.3333, 0.5, 0.4552], ["N", 0.5, 0.8333, 0.4552], ["N", 0.5, 0.3333, 0.4552], ["N", 0.6667, 0.6667, 0.4552], ["N", 0.8333, 1.0, 0.4552], ["N", 0.6667, 0.1667, 0.4552], ["N", 0.8333, 0.5, 0.4552], ["N", 0.0, 0.8333, 0.4552], ["N", 1.0, 0.3333, 0.4552], ["Ga", 0.1667, 0.6667, 0.4151], ["Ga", 0.3333, 1.0, 0.4151], ["Ga", 0.1667, 0.1667, 0.4151], ["Ga", 0.3333, 0.5, 0.4151], ["Ga", 0.5, 0.8333, 0.4151], ["Ga", 0.5, 0.3333, 0.4151], ["Ga", 0.6667, 0.6667, 0.4151], ["Ga", 0.8333, 1.0, 0.4151], ["Ga", 0.6667, 0.1667, 0.4151], ["Ga", 0.8333, 0.5, 0.4151], ["Ga", 0.0, 0.8333, 0.4151], ["Ga", 1.0, 0.3333, 0.4151], ["N", 0.0, 0.5, 0.402], ["N", 0.1667, 0.8333, 0.402], ["N", 0.0, 0.0, 0.402], ["N", 0.1667, 0.3333, 0.402], ["N", 0.3333, 0.6667, 0.402], ["N", 0.3333, 0.1667, 0.402], ["N", 0.5, 0.5, 0.402], ["N", 0.6667, 0.8333, 0.402], ["N", 0.5, 0.0, 0.402], ["N", 0.6667, 0.3333, 0.402], ["N", 0.8333, 0.6667, 0.402], ["N", 0.8333, 0.1667, 0.402], ["Ga", 0.0, 0.5, 0.3619], ["Ga", 0.1667, 0.8333, 0.3619], ["Ga", 0.0, 0.0, 0.3619], ["Ga", 0.1667, 0.3333, 0.3619], ["Ga", 0.3333, 0.6667, 0.3619], ["Ga", 0.3333, 0.1667, 0.3619], ["Ga", 0.5, 0.5, 0.3619], ["Ga", 0.6667, 0.8333, 0.3619], ["Ga", 0.5, 0.0, 0.3619], ["Ga", 0.6667, 0.3333, 0.3619], ["Ga", 0.8333, 0.6667, 0.3619], ["Ga", 0.8333, 0.1667, 0.3619], ["N", 0.1667, 0.6667, 0.3488], ["N", 0.3333, 1.0, 0.3488], ["N", 0.1667, 0.1667, 0.3488], ["N", 0.3333, 0.5, 0.3488], ["N", 0.5, 0.8333, 0.3488], ["N", 0.5, 0.3333, 0.3488], ["N", 0.6667, 0.6667, 0.3488], ["N", 0.8333, 1.0, 0.3488], ["N", 0.6667, 0.1667, 0.3488], ["N", 0.8333, 0.5, 0.3488], ["N", 0.0, 0.8333, 0.3488], ["N", 1.0, 0.3333, 0.3488], ["H", 0.3333, 1.0, 0.3279], ["H", 0.1667, 0.1667, 0.3279], ["H", 0.3333, 0.5, 0.3279], ["H", 0.5, 0.8333, 0.3279], ["H", 0.6667, 0.6667, 0.3279], ["H", 0.6667, 0.1667, 0.3279], ["H", 0.8333, 0.5, 0.3279], ["H", 0.0, 0.8333, 0.3279], ["H", 1.0, 0.3333, 0.3279], ["Ga", 0.993, 0.4941, 0.9997], ["Ga", 0.1702, 0.8392, 0.9975], ["Ga", 0.0011, 0.9987, 0.9994], ["Ga", 0.1677, 0.3354, 0.9997], ["Ga", 0.3262, 0.6658, 0.9982], ["Ga", 0.3369, 0.173, 0.0018], ["Ga", 0.4977, 0.5026, 0.0006], ["Ga", 0.6626, 0.8344, 0.0024], ["Ga", 0.5045, 0.0047, 0.0011], ["Ga", 0.6653, 0.3367, 0.0014], ["Ga", 0.832, 0.6712, 0.999], ["Ga", 0.8324, 0.1645, 0.0008], ["N", 0.1603, 0.6666, 0.0118], ["N", 0.3354, 0.0041, 0.013], ["N", 0.1674, 0.1676, 0.0135], ["N", 0.3322, 0.5045, 0.0129], ["N", 0.4944, 0.8325, 0.013], ["N", 0.5, 0.338, 0.0143], ["N", 0.6651, 0.6693, 0.0137], ["N", 0.8332, 0.9981, 0.0131], ["N", 0.6684, 0.1704, 0.0144], ["N", 0.832, 0.5053, 0.0131], ["N", 0.0024, 0.8331, 0.0123], ["N", 0.9999, 0.3307, 0.0135], ["Ga", 0.1657, 0.6669, 0.0522], ["Ga", 0.333, 0.0, 0.0531], ["Ga", 0.1665, 0.1669, 0.0531], ["Ga", 0.333, 0.5008, 0.0528], ["Ga", 0.4983, 0.8325, 0.0532], ["Ga", 0.5002, 0.334, 0.0538], ["Ga", 0.6669, 0.6665, 0.0534], ["Ga", 0.8342, 0.0002, 0.0533], ["Ga", 0.6671, 0.1673, 0.0537], ["Ga", 0.8338, 0.5014, 0.053], ["Ga", 0.0008, 0.8331, 0.0524], ["Ga", 0.0005, 0.3331, 0.0531], ["N", 0.0, 0.5, 0.0663], ["N", 0.1667, 0.8333, 0.0663], ["N", 0.0, 0.0, 0.0663], ["N", 0.1667, 0.3333, 0.0663], ["N", 0.3333, 0.6667, 0.0663], ["N", 0.3333, 0.1667, 0.0663], ["N", 0.5, 0.5, 0.0663], ["N", 0.6667, 0.8333, 0.0663], ["N", 0.5, 0.0, 0.0663], ["N", 0.6667, 0.3333, 0.0663], ["N", 0.8333, 0.6667, 0.0663], ["N", 0.8333, 0.1667, 0.0663], ["Ga", 0.0, 0.5, 0.1064], ["Ga", 0.1667, 0.8333, 0.1064], ["Ga", 0.0, 0.0, 0.1064], ["Ga", 0.1667, 0.3333, 0.1064], ["Ga", 0.3333, 0.6667, 0.1064], ["Ga", 0.3333, 0.1667, 0.1064], ["Ga", 0.5, 0.5, 0.1064], ["Ga", 0.6667, 0.8333, 0.1064], ["Ga", 0.5, 0.0, 0.1064], ["Ga", 0.6667, 0.3333, 0.1064], ["Ga", 0.8333, 0.6667, 0.1064], ["Ga", 0.8333, 0.1667, 0.1064], ["N", 0.1667, 0.6667, 0.1195], ["N", 0.3333, 1.0, 0.1195], ["N", 0.1667, 0.1667, 0.1195], ["N", 0.3333, 0.5, 0.1195], ["N", 0.5, 0.8333, 0.1195], ["N", 0.5, 0.3333, 0.1195], ["N", 0.6667, 0.6667, 0.1195], ["N", 0.8333, 1.0, 0.1195], ["N", 0.6667, 0.1667, 0.1195], ["N", 0.8333, 0.5, 0.1195], ["N", 0.0, 0.8333, 0.1195], ["N", 1.0, 0.3333, 0.1195], ["Ga", 0.1667, 0.6667, 0.1596], ["Ga", 0.3333, 1.0, 0.1596], ["Ga", 0.1667, 0.1667, 0.1596], ["Ga", 0.3333, 0.5, 0.1596], ["Ga", 0.5, 0.8333, 0.1596], ["Ga", 0.5, 0.3333, 0.1596], ["Ga", 0.6667, 0.6667, 0.1596], ["Ga", 0.8333, 1.0, 0.1596], ["Ga", 0.6667, 0.1667, 0.1596], ["Ga", 0.8333, 0.5, 0.1596], ["Ga", 0.0, 0.8333, 0.1596], ["Ga", 1.0, 0.3333, 0.1596], ["N", 0.0, 0.5, 0.1727], ["N", 0.1667, 0.8333, 0.1727], ["N", 0.0, 0.0, 0.1727], ["N", 0.1667, 0.3333, 0.1727], ["N", 0.3333, 0.6667, 0.1727], ["N", 0.3333, 0.1667, 0.1727], ["N", 0.5, 0.5, 0.1727], ["N", 0.6667, 0.8333, 0.1727], ["N", 0.5, 0.0, 0.1727], ["N", 0.6667, 0.3333, 0.1727], ["N", 0.8333, 0.6667, 0.1727], ["N", 0.8333, 0.1667, 0.1727], ["Ga", 0.0, 0.5, 0.2128], ["Ga", 0.1667, 0.8333, 0.2128], ["Ga", 0.0, 0.0, 0.2128], ["Ga", 0.1667, 0.3333, 0.2128], ["Ga", 0.3333, 0.6667, 0.2128], ["Ga", 0.3333, 0.1667, 0.2128], ["Ga", 0.5, 0.5, 0.2128], ["Ga", 0.6667, 0.8333, 0.2128], ["Ga", 0.5, 0.0, 0.2128], ["Ga", 0.6667, 0.3333, 0.2128], ["Ga", 0.8333, 0.6667, 0.2128], ["Ga", 0.8333, 0.1667, 0.2128], ["N", 0.1667, 0.6667, 0.2259], ["N", 0.3333, 1.0, 0.2259], ["N", 0.1667, 0.1667, 0.2259], ["N", 0.3333, 0.5, 0.2259], ["N", 0.5, 0.8333, 0.2259], ["N", 0.5, 0.3333, 0.2259], ["N", 0.6667, 0.6667, 0.2259], ["N", 0.8333, 1.0, 0.2259], ["N", 0.6667, 0.1667, 0.2259], ["N", 0.8333, 0.5, 0.2259], ["N", 0.0, 0.8333, 0.2259], ["N", 1.0, 0.3333, 0.2259], ["H", 0.3333, 1.0, 0.2468], ["H", 0.1667, 0.1667, 0.2468], ["H", 0.3333, 0.5, 0.2468], ["H", 0.5, 0.8333, 0.2468], ["H", 0.6667, 0.6667, 0.2468], ["H", 0.6667, 0.1667, 0.2468], ["H", 0.8333, 0.5, 0.2468], ["H", 0.0, 0.8333, 0.2468], ["H", 1.0, 0.3333, 0.2468], ["O", 0.6688, 0.363, 0.7084], ["Ge", 0.9769, 0.4812, 0.7591], ["Ge", 0.7406, 0.4909, 0.6824], ["O", 0.497, 0.9973, 0.8066], ["O", 0.8182, 0.7095, 0.962], ["O", 0.4791, 0.6537, 0.8441], ["O", 0.7405, 0.0057, 0.6481], ["Ge", 0.9855, 0.9738, 0.9271], ["O", 0.0226, 0.7462, 0.6505], ["O", 0.3389, 0.1412, 0.8227], ["O", 0.9469, 0.85, 0.7419], ["O", 0.7389, 0.581, 0.7562], ["O", 0.6809, 0.3243, 0.8615], ["N", 0.362, 0.1925, 0.9592], ["O", 0.2063, 0.2371, 0.7786], ["N", 0.8305, 0.6647, 0.6974], ["Ge", 0.3735, 0.0321, 0.949], ["Ge", 0.7072, 0.9973, 0.9426], ["O", 0.9697, 0.417, 0.8771], ["Ge", 0.2446, 0.0702, 0.6734], ["O", 0.6577, 0.7858, 0.6091], ["Ge", 0.1308, 0.2763, 0.7507], ["Ge", 0.3321, 0.5549, 0.8236], ["O", 0.2043, 0.3619, 0.6118], ["O", 0.0743, 0.7075, 0.8716], ["N", 0.6397, 0.6797, 0.9114], ["O", 0.5166, 0.486, 0.6134], ["Ge", 0.1356, 0.7074, 0.6327], ["O", 0.3834, 0.1867, 0.7022], ["Ge", 0.0402, 0.5552, 0.8531], ["N", 0.3102, 0.2141, 0.6497], ["O", 0.2293, 0.8455, 0.6104], ["O", 0.311, 0.8508, 0.7654], ["O", 0.2529, 0.0602, 0.7482], ["Ge", 0.9021, 0.9546, 0.8073], ["Ge", 0.9947, 0.6941, 0.9029], ["O", 0.8004, 0.361, 0.7675], ["O", 0.3088, 0.7752, 0.9079], ["Ge", 0.3614, 0.9944, 0.827], ["O", 0.2075, 0.8384, 0.8186], ["O", 0.2883, 0.3417, 0.731], ["N", 0.5721, 0.204, 0.6593], ["Ge", 0.6607, 0.7183, 0.8394], ["O", 0.4204, 0.0651, 0.9141], ["O", 0.0528, 0.6292, 0.9285], ["O", 0.6424, 0.8279, 0.9621], ["Ge", 0.8024, 0.3708, 0.8879], ["N", 0.7548, 0.7856, 0.8091], ["O", 0.7226, 0.865, 0.8623], ["Ge", 0.2103, 0.198, 0.8142], ["O", 0.787, 0.7813, 0.6532], ["O", 0.2976, 0.6509, 0.9607], ["O", 0.1996, 0.3347, 0.9628], ["N", 0.8037, 0.1512, 0.9622], ["Ge", 0.3598, 0.2353, 0.7376], ["O", 0.612, 0.4764, 0.6574], ["Ge", 0.6221, 0.0724, 0.6531], ["O", 0.9009, 0.5314, 0.8317], ["O", 0.3184, 0.9675, 0.6667], ["Ge", 0.8457, 0.496, 0.6259], ["O", 0.5961, 0.9253, 0.7576], ["Ge", 0.8877, 0.9731, 0.7413], ["Ge", 0.8011, 0.3077, 0.9505], ["Ge", 0.5996, 0.949, 0.7206], ["O", 0.5108, 0.3006, 0.7571], ["O", 0.8701, 0.2055, 0.6105], ["O", 0.2157, 0.8337, 0.711], ["Ge", 0.9051, 0.0964, 0.6303], ["O", 0.2708, 0.44, 0.6641], ["O", 0.9562, 0.4393, 0.9639], ["Ge", 0.5003, 0.2873, 0.6349], ["O", 0.5891, 0.9344, 0.9086], ["O", 0.5419, 0.3837, 0.9107], ["N", 0.827, 0.9777, 0.9191], ["O", 0.9753, 0.0073, 0.613], ["Ge", 0.3294, 0.5957, 0.6477], ["O", 0.4221, 0.9726, 0.8605], ["Ge", 0.6754, 0.4158, 0.7706], ["O", 0.9734, 0.5824, 0.7317], ["Ge", 0.3248, 0.8249, 0.6835], ["O", 0.4367, 0.1767, 0.6062], ["O", 0.297, 0.3798, 0.8258], ["N", 0.0421, 0.0219, 0.9622], ["Ge", 0.6525, 0.6357, 0.6335], ["O", 0.7483, 0.9258, 0.7182], ["O", 0.5188, 0.6815, 0.6515], ["Ge", 0.4635, 0.8653, 0.7816], ["O", 0.5117, 0.0116, 0.9627], ["Ge", 0.9322, 0.8005, 0.6712], ["O", 0.851, 0.4639, 0.6609], ["O", 0.0782, 0.4001, 0.7561], ["Ge", 0.1891, 0.1857, 0.9495], ["N", 0.6613, 0.3338, 0.9625], ["O", 0.9659, 0.8322, 0.9069], ["O", 0.4866, 0.8943, 0.6567], ["Ge", 0.4292, 0.9372, 0.8946], ["O", 0.017, 0.1391, 0.7294], ["N", 0.2177, 0.8709, 0.9586], ["Ge", 0.6556, 0.6744, 0.9491], ["O", 0.0637, 0.9725, 0.6818], ["O", 0.7996, 0.627, 0.6134], ["O", 0.5707, 0.9914, 0.6112], ["Ge", 0.3099, 0.9459, 0.7374], ["Ge", 0.7222, 0.4617, 0.8368], ["O", 0.8889, 0.0235, 0.7753], ["O", 0.7643, 0.2612, 0.9151], ["Ge", 0.2262, 0.7285, 0.9409], ["Ge", 0.5293, 0.3613, 0.9473], ["O", 0.6593, 0.0935, 0.6932], ["O", 0.4925, 0.0593, 0.7273], ["O", 0.6355, 0.4143, 0.8058], ["N", 0.1764, 0.569, 0.8323], ["N", 0.0459, 0.0651, 0.8277], ["Ge", 0.6968, 0.8531, 0.8965], ["O", 0.4436, 0.8103, 0.707], ["O", 0.1397, 0.1292, 0.9152], ["N", 0.3594, 0.6826, 0.7939], ["O", 0.0293, 0.188, 0.6558], ["N", 0.0161, 0.5481, 0.613], ["Ge", 0.5469, 0.8323, 0.6277], ["Ge", 0.2002, 0.2892, 0.6435], ["Ge", 0.6465, 0.5406, 0.8929], ["O", 0.6909, 0.3512, 0.6131], ["N", 0.52, 0.5085, 0.9619], ["O", 0.3715, 0.6836, 0.6133], ["O", 0.0478, 0.6122, 0.7838], ["N", 0.2283, 0.6729, 0.6609], ["Ge", 0.5573, 0.1876, 0.6976], ["Ge", 0.1988, 0.6881, 0.8033], ["O", 0.8159, 0.5382, 0.9004], ["Ge", 0.8777, 0.6732, 0.733], ["N", 0.6707, 0.5707, 0.8565]]}, "structure_after_r2scan": {"lattice_angstrom": [[9.567, 5.524, 0.0], [-9.567, 5.524, 0.0], [0.0, 0.0, 48.824]], "sites_fractional": [["Ga", 0.006, 0.5039, 0.5751], ["Ga", 0.1735, 0.8347, 0.5754], ["Ga", 0.9973, 0.9998, 0.5765], ["Ga", 0.1698, 0.332, 0.5756], ["Ga", 0.3356, 0.6645, 0.5731], ["Ga", 0.3429, 0.1687, 0.575], ["Ga", 0.5028, 0.5005, 0.5744], ["Ga", 0.6697, 0.8323, 0.5714], ["Ga", 0.505, 0.9999, 0.575], ["Ga", 0.6648, 0.3306, 0.5745], ["Ga", 0.8326, 0.6615, 0.5745], ["Ga", 0.8359, 0.1712, 0.5739], ["N", 0.1715, 0.668, 0.5611], ["N", 0.3384, 0.0002, 0.5617], ["N", 0.1699, 0.1636, 0.5633], ["N", 0.3351, 0.4983, 0.5614], ["N", 0.5009, 0.8307, 0.5606], ["N", 0.5035, 0.3367, 0.5606], ["N", 0.6707, 0.6657, 0.5605], ["N", 0.8347, 0.0022, 0.561], ["N", 0.6678, 0.1672, 0.5612], ["N", 0.8355, 0.4981, 0.5613], ["N", 0.0014, 0.8328, 0.5637], ["N", 0.0069, 0.3378, 0.5615], ["Ga", 0.1669, 0.6667, 0.5215], ["Ga", 0.3342, 0.0001, 0.5218], ["Ga", 0.1673, 0.1663, 0.5224], ["Ga", 0.3334, 0.4995, 0.5216], ["Ga", 0.4996, 0.8333, 0.521], ["Ga", 0.5007, 0.3339, 0.5213], ["Ga", 0.6671, 0.6657, 0.521], ["Ga", 0.8342, 0.001, 0.5213], ["Ga", 0.6667, 0.1668, 0.5215], ["Ga", 0.8335, 0.4994, 0.5217], ["Ga", 0.0002, 0.8334, 0.5225], ["Ga", 0.0015, 0.3347, 0.5218], ["N", 0.0, 0.5, 0.5084], ["N", 0.1667, 0.8333, 0.5084], ["N", 0.0, 0.0, 0.5084], ["N", 0.1667, 0.3333, 0.5084], ["N", 0.3333, 0.6667, 0.5084], ["N", 0.3333, 0.1667, 0.5084], ["N", 0.5, 0.5, 0.5084], ["N", 0.6667, 0.8333, 0.5084], ["N", 0.5, 0.0, 0.5084], ["N", 0.6667, 0.3333, 0.5084], ["N", 0.8333, 0.6667, 0.5084], ["N", 0.8333, 0.1667, 0.5084], ["Ga", 0.0, 0.5, 0.4683], ["Ga", 0.1667, 0.8333, 0.4683], ["Ga", 0.0, 0.0, 0.4683], ["Ga", 0.1667, 0.3333, 0.4683], ["Ga", 0.3333, 0.6667, 0.4683], ["Ga", 0.3333, 0.1667, 0.4683], ["Ga", 0.5, 0.5, 0.4683], ["Ga", 0.6667, 0.8333, 0.4683], ["Ga", 0.5, 0.0, 0.4683], ["Ga", 0.6667, 0.3333, 0.4683], ["Ga", 0.8333, 0.6667, 0.4683], ["Ga", 0.8333, 0.1667, 0.4683], ["N", 0.1667, 0.6667, 0.4552], ["N", 0.3333, 1.0, 0.4552], ["N", 0.1667, 0.1667, 0.4552], ["N", 0.3333, 0.5, 0.4552], ["N", 0.5, 0.8333, 0.4552], ["N", 0.5, 0.3333, 0.4552], ["N", 0.6667, 0.6667, 0.4552], ["N", 0.8333, 1.0, 0.4552], ["N", 0.6667, 0.1667, 0.4552], ["N", 0.8333, 0.5, 0.4552], ["N", 0.0, 0.8333, 0.4552], ["N", 1.0, 0.3333, 0.4552], ["Ga", 0.1667, 0.6667, 0.4151], ["Ga", 0.3333, 1.0, 0.4151], ["Ga", 0.1667, 0.1667, 0.4151], ["Ga", 0.3333, 0.5, 0.4151], ["Ga", 0.5, 0.8333, 0.4151], ["Ga", 0.5, 0.3333, 0.4151], ["Ga", 0.6667, 0.6667, 0.4151], ["Ga", 0.8333, 1.0, 0.4151], ["Ga", 0.6667, 0.1667, 0.4151], ["Ga", 0.8333, 0.5, 0.4151], ["Ga", 0.0, 0.8333, 0.4151], ["Ga", 1.0, 0.3333, 0.4151], ["N", 0.0, 0.5, 0.402], ["N", 0.1667, 0.8333, 0.402], ["N", 0.0, 0.0, 0.402], ["N", 0.1667, 0.3333, 0.402], ["N", 0.3333, 0.6667, 0.402], ["N", 0.3333, 0.1667, 0.402], ["N", 0.5, 0.5, 0.402], ["N", 0.6667, 0.8333, 0.402], ["N", 0.5, 0.0, 0.402], ["N", 0.6667, 0.3333, 0.402], ["N", 0.8333, 0.6667, 0.402], ["N", 0.8333, 0.1667, 0.402], ["Ga", 0.0, 0.5, 0.3619], ["Ga", 0.1667, 0.8333, 0.3619], ["Ga", 0.0, 0.0, 0.3619], ["Ga", 0.1667, 0.3333, 0.3619], ["Ga", 0.3333, 0.6667, 0.3619], ["Ga", 0.3333, 0.1667, 0.3619], ["Ga", 0.5, 0.5, 0.3619], ["Ga", 0.6667, 0.8333, 0.3619], ["Ga", 0.5, 0.0, 0.3619], ["Ga", 0.6667, 0.3333, 0.3619], ["Ga", 0.8333, 0.6667, 0.3619], ["Ga", 0.8333, 0.1667, 0.3619], ["N", 0.1667, 0.6667, 0.3488], ["N", 0.3333, 1.0, 0.3488], ["N", 0.1667, 0.1667, 0.3488], ["N", 0.3333, 0.5, 0.3488], ["N", 0.5, 0.8333, 0.3488], ["N", 0.5, 0.3333, 0.3488], ["N", 0.6667, 0.6667, 0.3488], ["N", 0.8333, 1.0, 0.3488], ["N", 0.6667, 0.1667, 0.3488], ["N", 0.8333, 0.5, 0.3488], ["N", 0.0, 0.8333, 0.3488], ["N", 1.0, 0.3333, 0.3488], ["H", 0.3333, 1.0, 0.3279], ["H", 0.1667, 0.1667, 0.3279], ["H", 0.3333, 0.5, 0.3279], ["H", 0.5, 0.8333, 0.3279], ["H", 0.6667, 0.6667, 0.3279], ["H", 0.6667, 0.1667, 0.3279], ["H", 0.8333, 0.5, 0.3279], ["H", 0.0, 0.8333, 0.3279], ["H", 1.0, 0.3333, 0.3279], ["Ga", 0.9899, 0.4913, 0.9996], ["Ga", 0.1672, 0.8359, 0.9978], ["Ga", 0.9979, 0.9962, 0.9993], ["Ga", 0.1657, 0.3337, 0.9995], ["Ga", 0.3231, 0.6635, 0.9982], ["Ga", 0.3338, 0.1704, 0.0018], ["Ga", 0.4953, 0.5006, 0.001], ["Ga", 0.66, 0.8327, 0.0025], ["Ga", 0.5023, 0.0035, 0.0011], ["Ga", 0.6629, 0.3355, 0.0016], ["Ga", 0.8296, 0.6699, 0.999], ["Ga", 0.8304, 0.1623, 0.0006], ["N", 0.1575, 0.664, 0.0119], ["N", 0.3331, 0.0022, 0.013], ["N", 0.1648, 0.1656, 0.0133], ["N", 0.3297, 0.5025, 0.0129], ["N", 0.4919, 0.831, 0.0128], ["N", 0.4969, 0.3355, 0.0144], ["N", 0.6631, 0.668, 0.0137], ["N", 0.8308, 0.9962, 0.0132], ["N", 0.6667, 0.169, 0.0143], ["N", 0.8301, 0.5041, 0.0131], ["N", 0.9999, 0.8315, 0.0124], ["N", 0.9982, 0.3287, 0.0133], ["Ga", 0.1651, 0.6664, 0.0523], ["Ga", 0.3329, 0.9999, 0.0531], ["Ga", 0.1662, 0.1668, 0.0531], ["Ga", 0.3325, 0.5005, 0.0529], ["Ga", 0.498, 0.8324, 0.0532], ["Ga", 0.4997, 0.3336, 0.0539], ["Ga", 0.6668, 0.6665, 0.0535], ["Ga", 0.8339, 0.0, 0.0533], ["Ga", 0.6669, 0.1671, 0.0537], ["Ga", 0.8336, 0.5014, 0.053], ["Ga", 0.0003, 0.8328, 0.0525], ["Ga", 0.0002, 0.3329, 0.0531], ["N", 0.0, 0.5, 0.0663], ["N", 0.1667, 0.8333, 0.0663], ["N", 0.0, 0.0, 0.0663], ["N", 0.1667, 0.3333, 0.0663], ["N", 0.3333, 0.6667, 0.0663], ["N", 0.3333, 0.1667, 0.0663], ["N", 0.5, 0.5, 0.0663], ["N", 0.6667, 0.8333, 0.0663], ["N", 0.5, 0.0, 0.0663], ["N", 0.6667, 0.3333, 0.0663], ["N", 0.8333, 0.6667, 0.0663], ["N", 0.8333, 0.1667, 0.0663], ["Ga", 0.0, 0.5, 0.1064], ["Ga", 0.1667, 0.8333, 0.1064], ["Ga", 0.0, 0.0, 0.1064], ["Ga", 0.1667, 0.3333, 0.1064], ["Ga", 0.3333, 0.6667, 0.1064], ["Ga", 0.3333, 0.1667, 0.1064], ["Ga", 0.5, 0.5, 0.1064], ["Ga", 0.6667, 0.8333, 0.1064], ["Ga", 0.5, 0.0, 0.1064], ["Ga", 0.6667, 0.3333, 0.1064], ["Ga", 0.8333, 0.6667, 0.1064], ["Ga", 0.8333, 0.1667, 0.1064], ["N", 0.1667, 0.6667, 0.1195], ["N", 0.3333, 1.0, 0.1195], ["N", 0.1667, 0.1667, 0.1195], ["N", 0.3333, 0.5, 0.1195], ["N", 0.5, 0.8333, 0.1195], ["N", 0.5, 0.3333, 0.1195], ["N", 0.6667, 0.6667, 0.1195], ["N", 0.8333, 1.0, 0.1195], ["N", 0.6667, 0.1667, 0.1195], ["N", 0.8333, 0.5, 0.1195], ["N", 0.0, 0.8333, 0.1195], ["N", 1.0, 0.3333, 0.1195], ["Ga", 0.1667, 0.6667, 0.1596], ["Ga", 0.3333, 1.0, 0.1596], ["Ga", 0.1667, 0.1667, 0.1596], ["Ga", 0.3333, 0.5, 0.1596], ["Ga", 0.5, 0.8333, 0.1596], ["Ga", 0.5, 0.3333, 0.1596], ["Ga", 0.6667, 0.6667, 0.1596], ["Ga", 0.8333, 1.0, 0.1596], ["Ga", 0.6667, 0.1667, 0.1596], ["Ga", 0.8333, 0.5, 0.1596], ["Ga", 0.0, 0.8333, 0.1596], ["Ga", 1.0, 0.3333, 0.1596], ["N", 0.0, 0.5, 0.1727], ["N", 0.1667, 0.8333, 0.1727], ["N", 0.0, 0.0, 0.1727], ["N", 0.1667, 0.3333, 0.1727], ["N", 0.3333, 0.6667, 0.1727], ["N", 0.3333, 0.1667, 0.1727], ["N", 0.5, 0.5, 0.1727], ["N", 0.6667, 0.8333, 0.1727], ["N", 0.5, 0.0, 0.1727], ["N", 0.6667, 0.3333, 0.1727], ["N", 0.8333, 0.6667, 0.1727], ["N", 0.8333, 0.1667, 0.1727], ["Ga", 0.0, 0.5, 0.2128], ["Ga", 0.1667, 0.8333, 0.2128], ["Ga", 0.0, 0.0, 0.2128], ["Ga", 0.1667, 0.3333, 0.2128], ["Ga", 0.3333, 0.6667, 0.2128], ["Ga", 0.3333, 0.1667, 0.2128], ["Ga", 0.5, 0.5, 0.2128], ["Ga", 0.6667, 0.8333, 0.2128], ["Ga", 0.5, 0.0, 0.2128], ["Ga", 0.6667, 0.3333, 0.2128], ["Ga", 0.8333, 0.6667, 0.2128], ["Ga", 0.8333, 0.1667, 0.2128], ["N", 0.1667, 0.6667, 0.2259], ["N", 0.3333, 1.0, 0.2259], ["N", 0.1667, 0.1667, 0.2259], ["N", 0.3333, 0.5, 0.2259], ["N", 0.5, 0.8333, 0.2259], ["N", 0.5, 0.3333, 0.2259], ["N", 0.6667, 0.6667, 0.2259], ["N", 0.8333, 1.0, 0.2259], ["N", 0.6667, 0.1667, 0.2259], ["N", 0.8333, 0.5, 0.2259], ["N", 0.0, 0.8333, 0.2259], ["N", 1.0, 0.3333, 0.2259], ["H", 0.3333, 1.0, 0.2468], ["H", 0.1667, 0.1667, 0.2468], ["H", 0.3333, 0.5, 0.2468], ["H", 0.5, 0.8333, 0.2468], ["H", 0.6667, 0.6667, 0.2468], ["H", 0.6667, 0.1667, 0.2468], ["H", 0.8333, 0.5, 0.2468], ["H", 0.0, 0.8333, 0.2468], ["H", 1.0, 0.3333, 0.2468], ["O", 0.6399, 0.3388, 0.7104], ["Ge", 0.9402, 0.4485, 0.7604], ["Ge", 0.7051, 0.4556, 0.6819], ["O", 0.4726, 0.9711, 0.8074], ["O", 0.813, 0.7063, 0.9618], ["O", 0.4451, 0.6185, 0.8453], ["O", 0.7408, 0.0092, 0.6505], ["Ge", 0.9761, 0.9666, 0.9267], ["O", 0.0121, 0.7285, 0.6538], ["O", 0.3087, 0.1109, 0.8226], ["O", 0.9159, 0.8129, 0.7424], ["O", 0.7, 0.5487, 0.7566], ["O", 0.6579, 0.3097, 0.8625], ["N", 0.3542, 0.1859, 0.9592], ["O", 0.1774, 0.2007, 0.7785], ["N", 0.7954, 0.6309, 0.6973], ["Ge", 0.3649, 0.0252, 0.9491], ["Ge", 0.6994, 0.9915, 0.9422], ["O", 0.9479, 0.4012, 0.8772], ["Ge", 0.2154, 0.0434, 0.677], ["O", 0.6554, 0.7971, 0.6095], ["Ge", 0.0937, 0.2423, 0.7517], ["Ge", 0.3006, 0.5251, 0.8239], ["O", 0.2008, 0.3509, 0.6128], ["O", 0.0557, 0.6905, 0.8713], ["N", 0.6301, 0.672, 0.912], ["O", 0.5089, 0.5055, 0.6119], ["Ge", 0.1225, 0.6961, 0.6331], ["O", 0.351, 0.1603, 0.7056], ["Ge", 0.0162, 0.5367, 0.8527], ["N", 0.2852, 0.1849, 0.6529], ["O", 0.2104, 0.8404, 0.612], ["O", 0.2861, 0.8211, 0.767], ["O", 0.2149, 0.0221, 0.7498], ["Ge", 0.8709, 0.9284, 0.8081], ["Ge", 0.9808, 0.6827, 0.9029], ["O", 0.7654, 0.3324, 0.7705], ["O", 0.2961, 0.7624, 0.9081], ["Ge", 0.3359, 0.9677, 0.8274], ["O", 0.1836, 0.8099, 0.8194], ["O", 0.2534, 0.3115, 0.7327], ["N", 0.5557, 0.1807, 0.6636], ["Ge", 0.6275, 0.6961, 0.8399], ["O", 0.4059, 0.0539, 0.9139], ["O", 0.0408, 0.621, 0.9288], ["O", 0.6374, 0.8237, 0.9622], ["Ge", 0.7823, 0.3572, 0.8883], ["N", 0.7144, 0.7664, 0.8088], ["O", 0.6857, 0.8453, 0.8621], ["Ge", 0.179, 0.1661, 0.8148], ["O", 0.7735, 0.7656, 0.6536], ["O", 0.2872, 0.6423, 0.961], ["O", 0.1939, 0.3296, 0.9624], ["N", 0.7971, 0.1451, 0.962], ["Ge", 0.3195, 0.2017, 0.7414], ["O", 0.5749, 0.4335, 0.6569], ["Ge", 0.6195, 0.0592, 0.6602], ["O", 0.8761, 0.515, 0.8316], ["O", 0.2997, 0.9486, 0.6715], ["Ge", 0.8317, 0.4817, 0.6258], ["O", 0.5736, 0.9034, 0.7589], ["Ge", 0.8617, 0.9391, 0.7418], ["Ge", 0.7924, 0.3008, 0.9507], ["Ge", 0.576, 0.9186, 0.7223], ["O", 0.4751, 0.2644, 0.7596], ["O", 0.8681, 0.2013, 0.6103], ["O", 0.1862, 0.7918, 0.7132], ["Ge", 0.8992, 0.0938, 0.631], ["O", 0.2757, 0.432, 0.6641], ["O", 0.9492, 0.4316, 0.964], ["Ge", 0.4737, 0.2543, 0.6406], ["O", 0.577, 0.9253, 0.9091], ["O", 0.5276, 0.3729, 0.9113], ["N", 0.8169, 0.9695, 0.9184], ["O", 0.9676, 0.0029, 0.6137], ["Ge", 0.3231, 0.5835, 0.6466], ["O", 0.4028, 0.9548, 0.8608], ["Ge", 0.6395, 0.3866, 0.7723], ["O", 0.9307, 0.5411, 0.7321], ["Ge", 0.3004, 0.7979, 0.6852], ["O", 0.4223, 0.1797, 0.6086], ["O", 0.2641, 0.3493, 0.8251], ["N", 0.0328, 0.0173, 0.9618], ["Ge", 0.6458, 0.6452, 0.6302], ["O", 0.7186, 0.8866, 0.7197], ["O", 0.5104, 0.68, 0.6503], ["Ge", 0.441, 0.838, 0.783], ["O", 0.5058, 0.0088, 0.9626], ["Ge", 0.9089, 0.7718, 0.6729], ["O", 0.8289, 0.4462, 0.661], ["O", 0.0365, 0.3612, 0.7585], ["Ge", 0.1812, 0.1796, 0.9492], ["N", 0.656, 0.3316, 0.9628], ["O", 0.9577, 0.8251, 0.9064], ["O", 0.4771, 0.8873, 0.6575], ["Ge", 0.4153, 0.925, 0.895], ["O", 0.9866, 0.1062, 0.7295], ["N", 0.2103, 0.8637, 0.9588], ["Ge", 0.6493, 0.6697, 0.9494], ["O", 0.0353, 0.9438, 0.6851], ["O", 0.7896, 0.6183, 0.6131], ["O", 0.558, 0.9832, 0.6101], ["Ge", 0.2762, 0.9118, 0.7389], ["Ge", 0.6984, 0.4462, 0.8376], ["O", 0.869, 0.9977, 0.7755], ["O", 0.7472, 0.2491, 0.9157], ["Ge", 0.2147, 0.719, 0.9411], ["Ge", 0.5211, 0.3551, 0.9479], ["O", 0.643, 0.0736, 0.6985], ["O", 0.4572, 0.026, 0.7288], ["O", 0.6048, 0.3965, 0.8074], ["N", 0.144, 0.5387, 0.831], ["N", 0.0145, 0.0374, 0.8286], ["Ge", 0.6827, 0.8428, 0.8967], ["O", 0.424, 0.784, 0.7072], ["O", 0.1315, 0.1222, 0.9149], ["N", 0.3349, 0.6547, 0.7945], ["O", 0.0216, 0.1841, 0.6569], ["N", 0.0048, 0.5401, 0.6133], ["Ge", 0.5267, 0.8287, 0.6267], ["Ge", 0.1929, 0.2769, 0.6448], ["Ge", 0.6312, 0.5303, 0.8936], ["O", 0.6874, 0.336, 0.6123], ["N", 0.5143, 0.5037, 0.9622], ["O", 0.3577, 0.6778, 0.6126], ["O", 0.0223, 0.5892, 0.7829], ["N", 0.2192, 0.6583, 0.66], ["Ge", 0.5242, 0.1611, 0.7016], ["Ge", 0.1738, 0.6629, 0.8022], ["O", 0.8007, 0.5276, 0.9008], ["Ge", 0.8381, 0.6351, 0.733], ["N", 0.6522, 0.5587, 0.8573]]}, "definitions": "The barrier for holes is the channel's valence edge less the insulator's, and that for electrons is the insulator's conduction edge less the channel's. By our own rule, the glass's valence edge passes over one filled level for every 20 anions, which in oxides usually puts it 0.2 to 0.7 eV under the highest, and with nitrogen can put it further. Its conduction edge passes over up to as many empty levels that are spread over fewer than ten atoms.", "run_times": ["r²SCAN and HSE06 on the channel's crystal (4 atoms): 11 s on 16 vCPUs (Intel Xeon).", "melt, quench and vibrations of the glass with PET-MAD, 6 runs (118 atoms): 2,355 to 3,164 s each on 4 vCPUs (AMD EPYC, Intel Xeon).", "r²SCAN relaxation of the glass in the DFT code, 6 runs (118 atoms): 177 to 550 s each on 16 vCPUs (AMD EPYC, Intel Xeon).", "levels of the glass in the DFT code, once with HSE06 and twice with dielectric-dependent PBE0, 6 runs (118 atoms): 454 to 1,623 s each on 16 vCPUs (AMD EPYC, Intel Xeon).", "melt and quench of the insulator on the channel with PET-MAD, 10 runs (300 atoms): 573 to 1,973 s each on 16 vCPUs (AMD EPYC, Intel Xeon).", "r²SCAN relaxation of the stack in the DFT code, 10 runs (390 atoms): 451 to 2,076 s each on 16 vCPUs (AMD EPYC, Intel Xeon)."]}